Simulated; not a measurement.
{"formula": "La3AsO6", "space_group": "Cmc2_1", "property": "electronic permittivity and Born charges", "method": {"name": "HSE06 perturbation theory, with the ions held, on the structure from r²SCAN", "program": "dft", "known_error": "In our tests of HSE06 on 19 crystals without moments, the electronic permittivity was typically 2% from the measured one, and at worst 35% too low."}, "notes": ["The indices and the reflectance, at normal incidence, hold well below the gap and above the vibrations, and the polarisability is by Clausius and Mossotti's relation. A single permittivity is a mean over directions, and the single index and the reflectance follow from the mean electronic permittivity. The principal indices are listed lowest first, and the birefringence is their spread.", "Tensors have x along a and y in the plane of a and b, and a Born tensor is that of the atom at its site's listed position, with a row for each direction of the field. An element's sites are numbered in the structure's order.", "The remaining notes are on the crystal's structure and ground state.", "The gap in r²SCAN is typically 20 to 30% too narrow, by our tests."], "caution": "Some of these results are doubtful; see the notes after them.", "values": {"electronic_permittivity": 3.78, "refractive_index": 1.94, "principal_refractive_indices": [1.916, 1.957, 1.959], "birefringence": 0.043, "reflectance_below_the_gap": 0.103, "electronic_polarisability_Å3_per_formula_unit": 19.5, "electronic_permittivity_tensor": [[3.84, 0, 0], [0, 3.83, 0], [0, 0, 3.67]], "born_charges_e": [{"site": "La1", "mean": 3.92, "tensor": [[3.39, 0, 0], [0, 4.57, 0.12], [0, 0.05, 3.79]]}, {"site": "La2", "mean": 4.1, "tensor": [[4.57, 0.72, 0.37], [0.72, 3.9, -0.16], [0.33, 0.02, 3.83]]}, {"site": "As", "mean": 2.4, "tensor": [[2.45, 0, 0], [0, 2.63, -0.03], [0, 0.22, 2.13]]}, {"site": "O1", "mean": -2.74, "tensor": [[-2.89, 0, 0], [0, -3.44, -0.17], [0, -0.19, -1.89]]}, {"site": "O2", "mean": -2.18, "tensor": [[-1.74, 0, 0], [0, -2.56, -0.6], [0, -0.31, -2.25]]}, {"site": "O3", "mean": -2.16, "tensor": [[-2.48, 0.94, -0.38], [0.88, -2.19, 0.13], [-0.02, -0.11, -1.81]]}, {"site": "O4", "mean": -2.64, "tensor": [[-2.69, -0.08, -0.06], [-0.08, -2.32, -0.16], [-0.04, -0.17, -2.91]]}]}, "structure": {"cell": {"a": 9.345, "b": 11.714, "c": 6.206}, "sites": [["La", "4a", 0, 0.0998, 0], ["La", "8b", 0.197, 0.3913, 0.0396], ["As", "4a", 0, 0.3267, 0.5965], ["O", "4a", 0, 0.2814, 0.1247], ["O", "4a", 0, 0.4549, 0.7615], ["O", "8b", 0.1455, 0.2498, 0.7169], ["O", "8b", 0.1626, 0.0107, 0.2707]], "relaxed_in": "r²SCAN", "starting_structure": "a calculated one from the Alexandria database"}, "ground_state": {"method": "r²SCAN", "program": "dft", "energy_above_hull_meV_per_atom": 43, "magnetic_order": "none"}, "notes_on_the_results": {"notes": ["The structure's stability wasn't tested in HSE06. In r²SCAN a vibration at Γ is imaginary, at 43i cm⁻¹."]}, "run_times": {"this_property": ["HSE06 single point (20 atoms, 8 k-points): 17 s on 16 vCPUs (Intel Xeon).", "HSE06 DFPT permittivity and Born charges with their ground state (20 atoms, 8 k-points, further k-points of its own for the field's response): 80 s on 16 vCPUs (Intel Xeon).", "Together these used 26 vCPU-minutes."]}}